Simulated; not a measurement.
{"formula": "Ti5Pt4Ga", "space_group": "P4/mmm", "property": "Bader charges", "method": {"name": "r²SCAN, with Bader's analysis of the density", "program": "our DFT code", "known_error": "In our tests on over 100 crystals, our DFT code's and VASP's mean charges of an element differed by 0.01 e in the median, and by about 0.3 e at most, in perchlorates, where our DFT code's match a calculation with all the electrons."}, "notes": ["Sites are numbered by element in the order of the structure's list, and are given only where an element's atoms differ by 0.05 e or more.", "A Bader charge is not an oxidation state: in a salt it's usually smaller, and in an alloy it also counts how the atoms share the space.", "Our own script averages the atoms' charges, and gives any maximum of the density on a bond between two like atoms of a non-metal or metalloid to those atoms.", "Electrons between the atoms, as in an electride, count as an atom's unless the density has a maximum there.", "The values leave out spin–orbit coupling.", "The remaining notes are on the crystal's structure and ground state.", "r²SCAN can give a metal moments that are too large, or that the real one lacks, and can choose the wrong order."], "caution": "The crystal's structure or ground state is in some doubt; see the notes after the results.", "values": {"mean_charges_e": {"Ti": 1.34, "Pt": -1.42, "Ga": -1.02}, "charges_of_unlike_sites_e": {"Ti1": 1.41, "Ti2": 1.41, "Ti3": 1.23}, "mean_basin_volumes_Å3": {"Ti": 10.2, "Pt": 21.0, "Ga": 19.7}}, "structure": {"cell": {"a": 2.816, "c": 19.486}, "sites": [["Ti", "1a", 0, 0, 0], ["Ti", "2g", 0, 0, 0.1991], ["Ti", "2g", 0, 0, 0.3973], ["Pt", "2h", 0.5, 0.5, 0.0992], ["Pt", "2h", 0.5, 0.5, 0.2985], ["Ga", "1d", 0.5, 0.5, 0.5]], "relaxed_in": "r²SCAN", "starting_structure": "a calculated one from the Alexandria database"}, "ground_state": {"method": "r²SCAN", "program": "our DFT code", "energy_above_hull_meV_per_atom": 26, "magnetic_order": "antiferromagnetic", "kind_of_order_is_decided_in_this_method": false}, "notes_on_the_results": {"notes": ["The remaining notes are on the crystal's structure and ground state.", "The magnetic order is undecided, since the lowest states are too close to rank with confidence."]}, "run_times": {"this_property": ["Our DFT code, r²SCAN single point with Bader charges (20 atoms, 338 k-points, spin-polarised): 80 s on 16 vCPUs (AMD EPYC)."]}}